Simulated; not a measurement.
{"formula": "Bi2P4O13", "space_group": "C2/c", "property": "point defect", "of": {"defect": "Bi vacancy"}, "method": {"name": "r²SCAN supercell at one k-point, searched from several starting structures in PBEsol, corrected for its size, and set against HSE06's band edges", "program": "VASP 6.6.1, with our DFT code for the band edges and the permittivity, and pydefect 0.10.1 for the correction"}, "notes": ["Charges from +3 to −3 were calculated, in a supercell of 114 atoms whose images lie 12.0 Å apart. There, at one mean-value k-point, away from Γ, VASP relaxed 61 defect structures with PBEsol, and then, with r²SCAN, the best at each charge that the defect held. A relaxation stops, often at its first step in the second functional, once it is predicted to gain under 4 meV more in the first or 8 meV in the second, and that gain is counted. One that runs out of steps may have up to 50 meV left. The size correction (after Kumagai and Oba) uses a static permittivity of 10.0 to 17.5 by axis.", "The band edges are HSE06's, by our DFT code, 6.3 eV apart. Aligned by the mean electrostatic potential, HSE06's valence-band top lies 0.78 eV below r²SCAN's, and its conduction-band bottom 0.23 eV above r²SCAN's, whose gap is 5.32 eV with the supercell's settings. These values leave out spin–orbit coupling, which narrows the ground state's gap by 1.00 eV. Unless it is said below, a deep level stays put while those edges move, so its depth changes by that edge's shift.", "Only the nearest neighbours are listed, so longer bonds may be left out.", "The remaining notes are on the crystal's structure and ground state.", "With spin–orbit coupling a gap in r²SCAN is usually too narrow, so it needn't be nearer the real one than the gap without."], "caution": "Some of these results are doubtful; see the notes after them.", "values": {"stable_charges": null, "transition_levels": null, "formation_energy_with_fermi_level_at_valence_band_top_eV": null, "formation_energy_with_fermi_level_in_mid_gap_eV": null}, "structure": {"cell": {"a": 12.035, "b": 6.906, "c": 13.291, "beta": 106.4}, "sites": [["Bi", "8f", 0.1963, -0.0003, 0.0597], ["P", "8f", 0.0105, 0.3569, 0.3632], ["P", "8f", 0.2303, 0.4942, 0.1592], ["O", "4e", 0, 0.267, 0.25], ["O", "8f", 0.0018, 0.1941, 0.4343], ["O", "8f", 0.0966, 0.4994, 0.1569], ["O", "8f", 0.112, 0.4926, 0.3935], ["O", "8f", 0.1999, 0.0061, 0.7272], ["O", "8f", 0.2476, 0.1802, 0.9025], ["O", "8f", 0.249, 0.3276, 0.5988]], "relaxed_in": "r²SCAN", "starting_structure": "a measured one from the Crystallography Open Database"}, "ground_state": {"method": "r²SCAN", "program": "our DFT code", "energy_above_hull_meV_per_atom": 0, "magnetic_order": "none"}, "notes_on_the_results": {"notes": ["The defect's levels aren't settled, since at a charge of +1 a run didn't finish or didn't settle.", "The study goes on without counting those runs of the defect, so none of the numbers below is settled. As the Fermi level rises through the gap, the defect's charge goes from +3 to +2, then −2, then −3. (+3/+2) lies 0.63 eV above the valence-band top and 5.70 eV below the conduction-band bottom. (+2/−2) isn't settled: at a charge of 0, its hole might trap itself in so polar a crystal, and no distortion that would trap it was calculated. The charge of +2 may not be stable at all, since the state at a charge of 0 may lie lower. (−2/−3) lies 2.80 eV above the valence-band top and 3.53 eV below the conduction-band bottom: its hole traps itself on a single O (one with 1 P neighbour). That comes from the closed shell's own orbital, counted from the band edge, which avoids the self-interaction that spreads such a carrier. This level moves with that edge, so HSE06's shift is no part of its depth.", "At a charge of −3, its 6 nearest O (at first 2.21 to 2.66 Å away) move about 0.15 Å outwards. At a charge of +2, with one unpaired electron and 81% of the atoms' spin on two O, one O atom nearby moves 1.7 Å, and then has 1 O at 1.21 Å, while 2 other O atoms move 0.9 to 1.4 Å towards the site. At a charge of +3, one O atom nearby moves 2.4 Å, into the empty site, and then has 2 O at 1.31 to 1.50 Å, while one other O atom moves 1.5 Å, and 4 atoms have between them formed 3 O–O bonds of 1.31 to 1.54 Å. At a charge of −2 the defect has the trapped hole. 84% of its orbital is on one O. The O's bond to P, of 1.45 Å, lengthens by 0.11 Å.", "Formation energy, not settled: 1.77 eV with the Fermi level in mid-gap (1.41 eV at the valence-band top and −7.72 eV at the conduction-band bottom), under the conditions of growth that favour the defect most, with a chemical potential, counted from the element at 0 K, of −3.41 eV for Bi, in equilibrium with O₂ gas at 1000 K and 1 bar and solid BiP₃O₉ from the Materials Project. Under the conditions that favour it least, it costs 3.41 eV more. Where the energy is below zero, the defect would form until it had moved the Fermi level.", "At a charge of −2 the defect can capture an electron from the conduction-band bottom, which frees 3.53 eV. Its luminescence isn't settled, since its levels aren't, so these numbers are only for information. The atoms then move, by 3.7 amu^½ Å in mass-weighted distance, and give 1.57 eV to phonons, so the emission peaks at 1.97 eV. Of that relaxation, 0.37 eV is the correction for the cell's size, mostly for the ions' polarisation beyond it. The motion and its forces are only those within the cell. By the forces that set off that motion, the phonons' mean energy is 102 meV, and so the Huang–Rhys factor is 15. That makes the band 0.94 eV wide at half its height in the cold, and 0.96 eV at 300 K. The two states' parabolas cross 0.62 eV up, which is the classical barrier to capture without light. Any error in HSE06's gap passes into these energies.", "At a charge of +3, +1 and −1 at least one starting structure didn't settle, or rearranged the whole cell, and is left out. At a charge of −1 or above, the vacancy's holes can bond the anions around it in many ways. So further starting structures brought those anions together, or moved one towards the empty site. The most promising new structures, if any, were also relaxed in r²SCAN, and count where it finds them clearly lower. A still lower one isn't ruled out.", "These further numbers aren't settled. A state at a charge of 0 isn't counted, since this method can't put a further, loosely held hole on the same footing as the trapped first one. If it is counted, then by r²SCAN's own states, at +3, +2, +1, 0, −1, −2 and −3, without the trapped one, the metastable (0/−1) lies 1.24 eV above the valence-band top, and (+2/−1) lies 1.75 eV above the valence-band top.", "The remaining notes are on the crystal's structure and ground state.", "Without spin–orbit coupling, a wide gap in r²SCAN of an oxide of Bi is typically within about 10% of the measured edge of absorption."], "on_the_method": {"known_error": "This sort of defect wasn't checked systematically, but donors' levels deeper than 0.1 eV were 0.4 eV from measured ones on average, and anion vacancies' 0.6 eV; formation energies were 0.5 eV off for Schottky and Frenkel pairs, nearly all in halides, and a like calculation of neutral oxygen vacancies was 0.8 eV off."}}, "run_times": {"this_property": ["Our DFT code, r²SCAN single point (38 atoms, 24 k-points): 23 s on 4 vCPUs (AMD EPYC).", "Our DFT code, r²SCAN single point (38 atoms, 72 k-points): 15 s on 16 vCPUs (AMD EPYC).", "Our DFT code, HSE06 single point with band energies (38 atoms, 15 k-points, bands at 5 k-points): 4.8 min on 16 vCPUs (AMD EPYC).", "Our DFT code, r²SCAN single point with band energies (38 atoms, 50 k-points, bands at 4 k-points): 34 s on 4 vCPUs (Intel Xeon 6975P-C).", "Our DFT code, r²SCAN DFPT Γ-point phonons, permittivity and Born charges with their ground state (38 atoms, 24 k-points, further k-points of its own for the field's response): 2.4 min on 16 vCPUs (AMD EPYC).", "pydefect, finite-size charge corrections, 64 runs: 2 to 4 s each on 4 vCPUs, summing to 2.9 min.", "Its runs, timed or not, include those on the perfect crystal, and any on an element, but not those behind its hull of competing phases."]}}